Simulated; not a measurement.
{"formula": "As2OS2", "space_group": "P-1", "property": "refractive index and optical absorption", "method": {"name": "r²SCAN+rVV10 by independent particles, moved to HSE06's gap, without excitons, local fields, phonons or spin–orbit coupling", "program": "dft", "known_error": "In our tests on 54 crystals with direct gaps over 1.2 eV, it missed the refractive index measured below the gap by 3% on average, while Abbe numbers were about a quarter too high, and absorption near the edge was often only half the measured."}, "notes": ["Local fields would lower the index and the absorption most for light polarised perpendicular to its layers. In our tests on four layered semiconductors, that index less the one within the layers was 0.2 to 0.6 too high, so a large birefringence may be half the real one, and a small one many times too small or of the wrong sign.", "The onsets share the error of HSE06's gap. In our tests on 150 semiconductors to which it gave 1 to 4 eV, HSE06 missed the measured gap by 0.3 eV on average, and was up to about 1 eV too narrow in ionic ones.", "Coordinates of k are in the reciprocal axes of the conventional cell.", "The remaining notes are on the crystal's structure and ground state.", "The gap in r²SCAN+rVV10 is typically 20 to 30% too narrow, by our tests."], "caution": "The crystal's structure or ground state is in some doubt; see the notes after the results.", "values": {"refractive_index_at_long_wavelengths": 2.66, "electronic_permittivity": 7.05, "refractive_index_at_589_nm": 2.89, "refractive_index_at_589_nm_by_polarisation": {"at 24° from c": 2.72, "at 50° from a": 2.91, "at 9° from b": 3.04}, "birefringence_at_long_wavelengths": 0.266, "birefringence_at_589_nm": 0.312, "abbe_number": null, "onset_of_direct_absorption_at_1_per_μm_eV": 2.47, "onset_above_band_gap_eV": 0.35, "onset_of_direct_absorption_at_10_per_μm_eV": 3.34, "direct_absorption_at_589_nm_per_μm": 0, "efficiency_of_an_ideal_solar_cell_0.5_μm_thick_by_direct_absorption_percent": 12.6}, "structure": {"cell": {"a": 5.539, "b": 7.959, "c": 10.449, "alpha": 101.62, "beta": 102.68, "gamma": 110.43}, "sites": [["As", "2i", -0.0014, 0.323, 0.3833], ["As", "2i", 0.0592, 0.19, 0.6216], ["As", "2i", 0.3194, 0.3422, 0.0603], ["As", "2i", 0.4062, 0.8884, 0.1657], ["O", "2i", 0.0005, 0.1105, 0.4365], ["O", "2i", 0.0811, 0.4129, 0.5688], ["S", "2i", 0.2204, 0.0549, 0.9041], ["S", "2i", 0.233, 0.5153, 0.9117], ["S", "2i", 0.4722, 0.8116, 0.7017], ["S", "2i", 0.4806, 0.7221, 0.3133]], "relaxed_in": "r²SCAN+rVV10", "starting_structure": "a guess, made by putting other elements into another crystal's structure, and relaxing or resizing it with learned potentials"}, "ground_state": {"method": "r²SCAN+rVV10", "program": "dft", "energy_above_hull_meV_per_atom": 66, "magnetic_order": "none"}, "notes_on_the_results": {"notes": ["Every transition is moved up by 0.58 eV, which makes the least direct gap 2.13 eV, as in HSE06. That is also its band gap.", "The transition across r²SCAN+rVV10's least direct gap, at the zone-boundary point k = (0.5, 0, 0), is weak: its Kane energy 2|p|²/m is 0.11 eV, as a mean over polarisations. The first transition at that point whose mean Kane energy is 1 eV or more lies 1.48 eV higher.", "Direct absorption that is under 1 per μm, but can still matter in a thick piece, begins at the least direct gap of 2.13 eV.", "Some polarisation reaches 1 per μm at 2.45 eV, and at 2.76 eV all of them do, a spread of 0.31 eV. The first polarisation lies at 34° from a and the last at 6° from c, 81° apart.", "Up to 9 eV, the mean ε₂, smoothed by 0.1 eV, has a peak of 11 at 4.4 eV.", "The mean index rises by 0.2260 from 656 to 486 nm, for an Abbe number of 8.4, which doesn't count, since the crystal absorbs at or near those wavelengths.", "Sunlight (AM1.5G) offers 12.0 mA/cm² above the band gap of 2.13 eV, of which a film 500 nm thick on a mirror, with no reflection at its front, absorbs 7.5. With only the radiative loss of a perfect absorber with that gap, a film's efficiency would be 12.6%.", "The remaining notes are on the crystal's structure and ground state.", "Learned potentials relaxed some other structures of this formula and put them higher, and DFT didn't calculate them, so one may still be lower."]}, "run_times": {"this_property": ["HSE06 single point with band energies (20 atoms, 24 k-points, bands at 4 k-points): 31 s on 16 vCPUs (AMD EPYC).", "r²SCAN+rVV10 single point with independent-particle optics (20 atoms, 60 k-points, 174 bands, k·p interpolation between the k-points): 44 s on 16 vCPUs (AMD EPYC).", "r²SCAN+rVV10 single point with independent-particle optics (20 atoms, 60 k-points, 1 k-point for the optics, 33 empty bands): 18 s on 16 vCPUs (AMD EPYC).", "Together these used 25 vCPU-minutes."]}}